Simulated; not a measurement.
{"what": "The least recoil energy that knocks Ti(NH₃) off a surface, as in sputtering and in the ion step of plasma atomic layer etching", "surface": "bare TiN(100), then modified (added H: 16 in the cell, or 22.4 per nm²)", "kick": "It's given to the group Ti(NH₃), led by its Ti, along the outward normal. All its atoms get the same velocity, whereas a real collision usually hits one. Of a recoil of the Ti alone, only 74% would be the motion of the group as a whole, so its threshold could be quite different.", "series": "Other records change the material, its ending, the modifier, its coverage, the kicked atoms or the angle.", "method": "Born–Oppenheimer molecular dynamics in plane-wave PAW DFT, with r²SCAN in VASP, a cutoff of 400 eV and no dipole correction. It has a shifted 2×2 mesh, Gaussian smearing of 0.2 eV, whose free energy it follows, and the PAW files H, N and Ti_pv.", "search": "The kicked atoms are given one common velocity, and the rest start still, at 0 K. Velocity Verlet moves them on VASP's forces, with no thermostat and a time step that keeps each move under about 0.1 Å. As bonds stretch, the electrons are solved again from spin-polarised starts, and a lower state is taken. A trial near the threshold then goes back to about where that state became the lower. The energy that it still gains is added to the outward motion of the kicked atoms and their ligands. A trial ends once the leading atom has turned back, or has come clear, with whatever it carries, by 2.5 Å more than the covalent radii's sum and at least 4 Å, or by 0.8 Å less once it's over the whole slab and pulled by under 0.2 eV/Å. One that does neither in 1.6 ps or 700 steps, or that nears the slab's next image, counts as not leaving. One that is clear counts as leaving if it has energy to spare. That is its kinetic energy along the normal, less the binding that remains and the numerical drift of the total energy, of which a hot molecule, or one with atoms that weren't kicked, is charged only its rise's share. The binding comes from the slab and the fragment calculated apart, each neutral and as it stands. Kicks are tried until one that takes it off and one that doesn't lie within 6%. That assumes that a stronger kick never does less, which can fail where the atom runs into others or can take them with it. Where that seemed likely, a weaker kick was tried too.", "limits": "This is one site and one direction, and counts only the first flight. What leaves is taken to be neutral, and the electrons stay in their lowest state that was found. Their total spin is free to change, which a real flight may be too quick for, and would then cost more. There are no vibrations, which would spread the threshold, and no spin–orbit coupling, which would lower it for a heavy open-shell atom. It isn't the ion energy at which sputtering begins, since an ion passes on only part of its energy, and that has to be turned outwards.", "check_against_measurements": "Three thresholds in r²SCAN were checked against electron-beam damage. A threshold's largest part is the energy to free an atom, which was checked by 24 elements' cohesive energies, without zero-point or spin–orbit terms. In r²SCAN those are a mean of 0.36 eV (6%) off, and the differences between elements 0.51 eV (25%), of which 94% have the right sign. The three thresholds meet the marks that were set beforehand, and those differences miss theirs, of 20%. Neither check has a surface of this sort, so it's unchecked.", "slab": "Ti₃₂H₁₆N₃₂, over 71 Å². The slab was cut from the bulk crystal, with 4 atomic layers. The lowest 2 are held at the bulk's places. The modified layer is the lowest, in r²SCAN+rVV10 in our DFT code, of those that learned potentials proposed after 20,358 trial structures. A plasma leaves a layer that is less ordered, and often thicker. Its lattice is r²SCAN+rVV10's, from our DFT code. Its free atoms were relaxed in r²SCAN in VASP, to a largest force of 0.03 eV/Å.", "threshold_in_r²SCAN": {"eV": 8.68, "between_eV": [8.498, 8.965], "found": "where the spare energy vanishes, by interpolation", "the_Ti_leaves_just_above_it_as": "TiH₂(NH₃)"}, "the_kicked_atoms": {"about": "In r²SCAN, before the kick. Bonds are judged by distance, up to 1.25 times the covalent radii's sum, but none is counted between a compound's cations, and only one for an H on a non-metal. Bader's charges scatter by about 0.1 e between like atoms.", "kicked_mass_Da": 64.9, "depth_of_the_Ti_under_the_highest_atom_Å": 2.84, "bonds_to_the_rest_Å": {"Ti–N": [2.07, 2.1, 2.21], "Ti–H": [1.97, 2.19, 2.25]}, "bonds_within_the_group_Å": {"Ti–N": [2.25], "N–H": [1.02, 1.03, 1.03]}, "in_the_way": "Going straight, a kicked Ti would pass 1.69 Å from H 61. They're 1.97 Å apart at rest, and their covalent radii sum to 1.91. That atom is carried off too.", "Bader_charges_e": {"the_kicked_Ti": 1.67, "the_whole_group": 1.68, "mean_of_the_atoms_that_hold_it": {"H": -0.65, "N": -1.73}}}, "frozen_removal_energy": {"about": "The energy to take the kicked atoms far away with every atom frozen, theirs and the slab's, as single points on the r²SCAN structure. The slab and the free atoms are each neutral, and each the lowest that a few starting spins led to. The other methods start from r²SCAN's electronic states, and only rVV10 has long-range dispersion. Nothing relaxes, so it's more than a desorption energy.", "eV": {"r²SCAN": 8.47, "r²SCAN+rVV10": 8.92, "PBEsol": 9.8, "RPBE": 7.65}, "the_methods": "agree that it costs energy", "spread_eV": 2.15, "spread_%_of_r²SCAN's": 25.4, "moments_in_r²SCAN_μB": {"free Ti(NH₃)": 2, "the slab that is left": 0.01}}, "trials_in_r²SCAN": [{"kick_eV": 7.223, "outcome": "the Ti turned back", "after_fs": 228, "steps_calculated": 155, "highest_rise_of_the_group's_centre_Å": 3.61, "gained_by_changes_of_spin_state_eV": 0.03, "drift_of_the_total_energy_%_of_the_kick": 3.1}, {"kick_eV": 8.498, "outcome": "TiH₂(NH₃) comes clear, but would fall back", "after_fs": 283, "steps_calculated": 197, "highest_rise_of_the_group's_centre_Å": 5.04, "kinetic_energy_along_the_normal_eV": 0.06, "binding_that_remains_eV": 0.14, "spare_eV": -0.11, "gained_by_changes_of_spin_state_eV": 0.03, "drift_of_the_total_energy_%_of_the_kick": 1.7}, {"kick_eV": 8.965, "outcome": "TiH₂(NH₃) leaves", "after_fs": 223, "steps_calculated": 160, "highest_rise_of_the_group's_centre_Å": 5.36, "binding_that_remains_eV": 0.1, "spare_eV": 0.18, "gained_by_changes_of_spin_state_eV": 0.04, "drift_of_the_total_energy_%_of_the_kick": 3.9}, {"kick_eV": 10.25, "outcome": "TiH₃(NH₃) leaves", "after_fs": 168, "steps_calculated": 127, "highest_rise_of_the_group's_centre_Å": 5.51, "binding_that_remains_eV": 0.32, "spare_eV": 1.33, "gained_by_changes_of_spin_state_eV": 0.02, "drift_of_the_total_energy_%_of_the_kick": 3.5}, {"kick_eV": 12.16, "outcome": "TiH₃(NH₃) leaves", "after_fs": 178, "steps_calculated": 148, "highest_rise_of_the_group's_centre_Å": 6.84, "kinetic_energy_along_the_normal_eV": 3.27, "binding_that_remains_eV": 0.3, "spare_eV": 2.78, "gained_by_changes_of_spin_state_eV": 0.01, "drift_of_the_total_energy_%_of_the_kick": 3.1}], "the_slowest_flight_that_left": {"about": "In r²SCAN, after the kick of 8.965 eV. The rise, the kinetic energy and the pull are along the normal, for the centre of mass of the kicked atoms with any ligands that hung on them, less any that have broken away. Their moment is that within the PAW spheres, which hold only part of it.", "columns": ["fs", "rise_Å", "kinetic_energy_eV", "the_cell's_potential_energy_eV", "pull_back_eV_per_Å", "moment_μB"], "rows": [[10.3, 0.52, 7.93, 0.98, 3.04, 0.0], [20.8, 1.01, 6.74, 2.09, 1.98, 1.29], [32.8, 1.53, 5.71, 2.96, 2.21, 1.56], [46.3, 2.05, 4.45, 3.96, 2.38, 1.62], [59.8, 2.51, 3.35, 4.78, 2.13, 1.66], [77.8, 3.03, 2.44, 5.98, 1.86, 1.77], [97.81, 3.52, 1.69, 6.28, 1.39, 1.63], [122.17, 4.0, 1.02, 6.91, 0.26, 1.47], [152.48, 4.51, 0.69, 7.28, 1.63, 1.63], [193.29, 5.01, 0.49, 7.44, -0.15, 1.54]], "hardest_pull_eV_per_Å": 3.11, "at_a_rise_of_Å": 0.59, "as_TiH₂(NH₃)_comes_clear": {"angle_from_the_normal_deg": 46, "kinetic_energy_of_its_sideways_motion_eV": 0.43, "kinetic_energy_of_its_rotation_and_vibration_eV": 0.29, "kinetic_energy_of_the_slab_eV": 0.81, "largest_move_of_an_atom_of_the_slab_Å": 0.75}}, "tests_of_the_method": {"The frozen removal energy in r²SCAN on a shifted 4×4 mesh": {"eV": 8.39, "difference_eV": -0.08, "difference_%": -0.9}}, "structure": {"about": "In Å, with atoms counted from 0.", "cell": [[8.449, 0.0, 0.0], [0.0, 8.449, 0.0], [0.0, 0.0, 23.2]], "symbols": ["Ti", "Ti", "Ti", "Ti", "Ti", "Ti", "Ti", "Ti", "N", "N", "N", "N", "N", "N", "N", "N", "Ti", "Ti", "Ti", "Ti", "Ti", "Ti", "Ti", "Ti", "N", "N", "N", "N", "N", "N", "N", "N", "Ti", "Ti", "N", "N", "N", "Ti", "N", "Ti", "Ti", "Ti", "N", "N", "N", "N", "Ti", "Ti", "N", "H", "H", "H", "Ti", "Ti", "N", "Ti", "Ti", "Ti", "N", "N", "N", "H", "H", "Ti", "Ti", "Ti", "N", "N", "N", "H", "H", "H", "H", "H", "H", "H", "H", "H", "H", "H"], "positions": [[2.112, 4.224, 2.0], [4.224, 6.336, 2.0], [2.112, 0.0, 2.0], [4.224, 2.112, 2.0], [6.336, 4.224, 2.0], [0.0, 6.336, 2.0], [6.336, 0.0, 2.0], [0.0, 2.112, 2.0], [4.224, 4.224, 2.0], [6.336, 6.336, 2.0], [4.224, 0.0, 2.0], [6.336, 2.112, 2.0], [0.0, 4.224, 2.0], [2.112, 6.336, 2.0], [0.0, 0.0, 2.0], [2.112, 2.112, 2.0], [4.224, 4.224, 4.112], [6.336, 6.336, 4.112], [4.224, 0.0, 4.112], [6.336, 2.112, 4.112], [0.0, 4.224, 4.112], [2.112, 6.336, 4.112], [0.0, 0.0, 4.112], [2.112, 2.112, 4.112], [6.336, 4.224, 4.112], [0.0, 6.336, 4.112], [6.336, 0.0, 4.112], [0.0, 2.112, 4.112], [2.112, 4.224, 4.112], [4.224, 6.336, 4.112], [2.112, 0.0, 4.112], [4.224, 2.112, 4.112], [6.334, 4.233, 6.273], [0.012, 2.113, 6.277], [-0.007, 4.228, 6.251], [2.107, 6.343, 6.268], [2.118, 2.104, 6.269], [-0.001, 0.142, 8.393], [4.172, 6.285, 8.441], [4.22, 2.106, 6.235], [10.56, -4.204, 6.242], [4.193, -2.111, 6.29], [4.224, -0.004, 6.262], [6.342, 2.111, 6.257], [4.227, -4.224, 6.26], [6.327, -2.11, 6.264], [4.238, -0.116, 8.38], [4.271, -4.21, 8.305], [6.328, -4.227, 8.436], [2.117, -4.234, 8.124], [4.342, 2.004, 8.196], [3.207, 3.184, 9.521], [0.018, 6.344, 6.245], [6.342, -0.008, 6.288], [0.001, 0.001, 6.265], [-0.075, 4.187, 8.291], [2.106, 6.378, 8.476], [2.116, 2.084, 8.331], [2.243, 6.779, 10.683], [2.119, 0.023, 8.394], [-2.203, 1.933, 10.599], [0.922, 5.166, 9.476], [-0.122, 6.466, 8.217], [10.556, -0.024, 6.295], [6.454, 2.105, 8.363], [6.213, -2.106, 8.368], [6.337, 0.003, 8.382], [8.509, 2.17, 8.449], [6.435, -1.909, 10.598], [8.425, -0.114, 10.238], [4.27, 8.548, 10.236], [1.389, 7.319, 10.866], [-1.369, 1.424, 10.905], [3.045, 7.415, 10.807], [7.255, -1.285, 10.693], [-2.325, 2.766, 11.168], [-3.018, 1.311, 10.721], [2.299, 5.989, 11.32], [6.553, -2.727, 11.191], [5.612, -1.375, 10.893]], "held_atoms": [0, 1, 2, 3, 4, 5, 6, 7, 8, 9, 10, 11, 12, 13, 14, 15, 16, 17, 18, 19, 20, 21, 22, 23, 24, 25, 26, 27, 28, 29, 30, 31], "kicked_atoms": [56, 58, 71, 73, 77], "direction_of_the_kick": [0, 0, 1], "moves_of_over_0.2_Å_by_the_end_of_the_trial_at_8.965_eV": {"N 38": [0.18, -0.01, -0.15], "H 49": [-0.26, -0.06, 0.07], "Ti 56": [-0.54, 2.11, 5.39], "N 58": [0.01, 1.01, 5.29], "H 61": [-0.09, 1.75, 3.92], "H 62": [0.01, -0.29, 0.12], "N 68": [0.36, -0.15, -0.02], "H 69": [0.1, 0.12, 0.29], "H 70": [-1.45, 0.96, 2.54], "H 71": [0.49, -0.46, 4.85], "H 72": [-0.15, -0.31, -0.2], "H 73": [-0.94, 0.44, 6.17], "H 75": [0.64, -0.04, -0.21], "H 76": [-0.02, 0.49, 0.27], "H 77": [0.97, 1.75, 4.52], "H 78": [0.72, -0.12, -0.17], "H 79": [0.33, -0.55, 0.24]}}, "run_times": ["r²SCAN relaxation in VASP (80 atoms): 1,854 s on 32 vCPUs (AMD EPYC).", "single point in VASP (r²SCAN), 8 runs (72 to 80 atoms): 243 to 1,952 s each on 32 vCPUs (AMD EPYC, Intel Xeon).", "single points of a free atom or molecule in VASP, in several spin states (r²SCAN), 5 runs (5 to 8 atoms): 220 to 1,099 s each on 16 vCPUs (AMD EPYC, Intel Xeon).", "a leg of a r²SCAN trajectory in VASP, 20 runs (80 atoms): 1,462 to 9,250 s each on 32 vCPUs (AMD EPYC, Intel Xeon).", "single points in VASP (r²SCAN, r²SCAN+rVV10, PBEsol, RPBE), 2 runs (75 to 80 atoms): 354 to 359 s each on 32 vCPUs (AMD EPYC).", "single points of a free atom or molecule in VASP, in several spin states (r²SCAN, r²SCAN+rVV10, PBEsol, RPBE) (5 atoms): 471 s on 16 vCPUs (AMD EPYC).", "r²SCAN single point in VASP, with Bader's charges by critic2 (80 atoms): 232 s on 32 vCPUs (AMD EPYC)."]}